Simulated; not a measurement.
{"formula": "SrAg2S2", "space_group": "P-3m1", "property": "band gap", "method": {"name": "HSE06, without phonons or spin–orbit coupling, but for the values that name the coupling", "program": "dft", "known_error": "In our tests on 80 compounds of Cu or Ag, HSE06 missed the measured gap by 0.35 eV on average, and was usually too narrow."}, "values": {"band_gap_eV": 1.85, "gap_type": "direct", "valence_top_at": "Γ", "conduction_bottom_at": "Γ", "least_direct_gap_eV": 1.85, "band_gap_with_spin_orbit_eV": 1.84}, "structure": {"cell": {"a": 4.282, "c": 7.02}, "sites": [["Ag", "2d", "1/3", "2/3", 0.379], ["Sr", "1a", 0, 0, 0], ["S", "2d", "1/3", "2/3", 0.7603]], "relaxed_in": "r²SCAN", "starting_structure": "a calculated one from the Alexandria database"}, "ground_state": {"method": "r²SCAN", "program": "dft", "energy_above_hull_meV_per_atom": 2, "band_gap_eV": 1.26, "magnetic_order": "none"}, "notes_on_the_results": {"notes": ["The gap with spin–orbit coupling is HSE06's, less the 0.01 eV that the coupling takes from the gap in r²SCAN on this structure."]}, "run_times": {"this_property": ["HSE06 single point with band energies (5 atoms, 196 k-points, bands at 2 k-points): 17 s on 16 vCPUs (AMD EPYC).", "r²SCAN+SOC single point with band energies (5 atoms, 108 k-points, with a search for the band edges over many further k-points): 6 s on 16 vCPUs (AMD EPYC).", "Together these used 6.1 vCPU-minutes.", "Of these, the runs added for a study of the band edges with spin–orbit coupling (methods run: r²SCAN+SOC) used 96 vCPU-seconds.", "A calculation may also rest on runs that weren't added for it."]}}